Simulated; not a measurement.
{"formula": "Ba2CuO2Cl", "space_group": "R-3m", "property": "vacancy", "of": {"defect": "Cu vacancy", "charge": 0}, "method": {"name": "r²SCAN supercell, relaxed in a fixed cell", "program": "dft", "known_error": "In 25 pure metals the vacancy's energy was 0.3 eV from the measured one on average and up to 1.1 eV off, and five vacancies other than O's in compounds with a gap were 0.2 to 1.1 eV too low; no alloy or metallic compound was checked, and of magnetic compounds only two oxides, whose O vacancies were 0.3 and 0.9 eV too high."}, "notes": ["It is in a supercell of 60 atoms that repeats every 11.3 Å.", "In the compound the chemical potential of Cu is at most its element's, and wherever it is lower, the vacancy costs less by as much.", "Only the neutral defect was calculated, though in a crystal with a gap a charged one may cost less.", "The remaining notes are on the crystal's structure and ground state.", "r²SCAN puts Cu's and Ag's filled d levels too high, so such a compound's gap is typically 0.8 to 1.5 eV too narrow, and can close."], "caution": "Some of these results are doubtful; see the notes after them.", "values": {"formation_energy_with_its_atom_put_in_its_element_eV": 2.07, "the_same_with_no_atom_moved_eV": 2.68, "element_as": "fcc Cu (space group Fm-3m)", "change_of_net_moment_muB": 1.0}, "structure": {"cell": {"a": 4.282, "c": 28.382}, "sites": [["Ba", "6c", 0, 0, 0.2456], ["Cu", "3a", 0, 0, 0], ["O", "6c", 0, 0, 0.063], ["Cl", "3b", 0, 0, 0.5]], "relaxed_in": "r²SCAN", "starting_structure": "a measured one from the Crystallography Open Database"}, "ground_state": {"method": "r²SCAN", "program": "dft", "energy_above_hull_meV_per_atom": 0, "magnetic_order": "none"}, "notes_on_the_results": {"notes": ["Relaxing moves the nearest atoms: 2 O by 0.32 Å outwards.", "The crystal's gap in r²SCAN is 2.59 eV, and the vacancy leaves 1.0 holes in the valence band or near it.", "Many real oxides, nitrides and halides trap a hole on one or two anions beside a cation's vacancy, and a functional without exact exchange tends to spread it. So such a vacancy's empty levels may lie much deeper in the gap, and nothing here shows that it is a shallow acceptor.", "A learned potential (PET-OMat) gave DFT its first guess, and found no other low minimum by pushing the atoms around this vacancy. From the undistorted crystal, DFT reached the same energy."]}, "run_times": {"this_property": ["The learned potential PET-OMat, relaxations of a supercell with a vacancy (59 atoms, 1 defect position): 56 s on 16 vCPUs (AMD EPYC).", "r²SCAN relaxation in a fixed cell, 5 runs (8 k-points): from 27 s (60 atoms, 4 steps) to 42 s (59 atoms, spin-polarised, 2 steps) on 16 vCPUs (AMD EPYC), summing to 3.0 min.", "r²SCAN single point, 6 runs (59 atoms, spin-polarised): from 40 s (8 k-points) to 70 s (18 k-points) on 16 vCPUs (AMD EPYC), summing to 4.7 min.", "r²SCAN single point, 2 runs (6 atoms): 8 s (80 k-points) and 17 s (180 k-points) on 4 vCPUs (AMD EPYC).", "Together these used 2.3 vCPU-hours.", "Its runs, timed or not, include those on the perfect crystal, but not any shared ones behind its element's energy."]}}